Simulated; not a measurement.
{"formula": "EuSnTeO6", "space_group": "P312", "property": "Mössbauer parameters", "of": {"nucleus": "119Sn"}, "method": {"name": "r²SCAN", "program": "dft", "known_error": "In our tests its isomer shifts missed 27 measured ones by 0.12 mm/s on average, and its splittings were typically a quarter off, and too large for tin(II)."}, "notes": ["The parameters are for atoms at rest. Velocities are for the γ ray of 23.87 keV. The splitting has the sign of eQVzz, for the excited level's tabulated quadrupole moment Q of −132 mb (Stone, IAEA, INDC(NDS)-0833, 2021).", "The hyperfine field rests on the calculated magnetic order, leaves out its orbital and dipolar parts, and isn't given as a value. At Sb in Pd₂MnSb it was 15% too large (Phys. Rev. C 13, OSTI 7362589).", "The isomer shift is against CaSnO₃ or SnO₂, from the density at the nucleus by a straight line that is fitted to the measured shifts of 27 sites. How well it ranks similar crystals hasn't been tested.", "Spin–orbit coupling is left out, which can move the gradients at and beside Eu, Sn and Te. In our tests it moved some heavy elements' by next to nothing, and Bi's in Bi₂Se₃ by over half.", "The gradients are those of the magnetic state, whose order, uneven filling of the orbitals or slight distortion can give a site a gradient or an asymmetry that the structure's symmetry forbids.", "The remaining notes are on the crystal's structure and ground state.", "r²SCAN can make the volume of a compound of divalent Eu 5% too small.", "r²SCAN can choose the wrong magnetic order in a metal."], "caution": "The crystal's structure or ground state is in some doubt; see the notes after the results.", "values": {"sites": {"Sn": {"isomer_shift_mm_per_s": 0.25, "quadrupole_splitting_mm_per_s": -0.49, "Vzz_1e21_V_per_m2": 5.89, "asymmetry": 0, "Vzz_axis": "along c", "contact_hyperfine_field_T": null}}}, "structure": {"cell": {"a": 5.349, "c": 5.229}, "sites": [["Eu", "1a", 0, 0, 0], ["Sn", "1d", "1/3", "2/3", 0.5], ["Te", "1f", "2/3", "1/3", 0.5], ["O", "6l", 0.3803, 0.0163, 0.7109]], "relaxed_in": "r²SCAN", "starting_structure": "a calculated one from the Alexandria database"}, "ground_state": {"method": "r²SCAN", "program": "dft", "energy_above_hull_meV_per_atom": 55, "magnetic_order": "antiferromagnetic", "kind_of_order_is_decided_in_this_method": false}, "notes_on_the_results": {"notes": ["At Sn the calculation gives a contact hyperfine field of size 3.6 T.", "By Löwdin's projections, Sn's valence shell holds 0.84 s and 1.45 p electrons, of which the p orbital along the axis of Vzz holds 0.46 electrons, and the two across it 0.49 each on average. These counts move charge from anions to cations, so they compare only between sites with like neighbours, and to about 0.03 electron. In our tests an imbalance of under 0.2 electron followed the gradient poorly. In a few test crystals an s electron was worth about +3.6 mm/s of shift, and a p electron −0.4.", "The remaining notes are on the crystal's structure and ground state.", "The magnetic order is undecided, since the lowest states are too close to rank with confidence.", "r²SCAN puts europium's filled 4f states too high, which often closes a gap. In that functional the crystal's electrons nearly fill whole bands, so the real one may well be a semiconductor.", "Spin–orbit coupling takes the ground state's density of states at the Fermi level from 0.34 to 0.72 per eV per atom. So large a change may come from a sharp peak, and is then unreliable."]}, "run_times": {"this_property": ["r²SCAN single point with electric field gradients, 2 runs (18 atoms, spin-polarised): 3.2 min (336 k-points) and 3.6 min (720 k-points) on 16 vCPUs (AMD EPYC).", "r²SCAN single point (18 atoms, 768 k-points, spin-polarised): 5.8 min on 32 vCPUs (Intel Xeon).", "Together these used 4.9 vCPU-hours."]}}